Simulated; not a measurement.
{"formula": "K2HfCl8", "space_group": "C2/m", "property": "band gap", "method": {"name": "HSE06, without phonons or spin–orbit coupling, but for the values that name the coupling", "program": "dft"}, "notes": ["HSE06's band edges were sought on its k-mesh, at points where the ground state's bands lie at or near their edges, and where its own levels pointed to a narrower gap. So a place that symmetry doesn't fix is usually taken from those bands, and is only rough.", "The change that spin–orbit coupling makes to the gap is from HSE06 made self-consistent with it.", "Coordinates of k are in the reciprocal axes of the conventional cell."], "structure": {"cell": {"a": 11.686, "b": 8.768, "c": 7.58, "beta": 116.94}, "sites": [["K", "4i", 0.2627, 0, 0.6288], ["Hf", "2a", 0, 0, 0], ["Cl", "4i", 0.2037, 0, 0.9808], ["Cl", "4i", 0.4186, 0, 0.3667], ["Cl", "8j", 0.0837, 0.1956, 0.2598]], "relaxed_in": "r²SCAN+rVV10", "starting_structure": "a calculated one from the Alexandria database"}, "values": {"band_gap_eV": 4.4, "gap_type": "direct", "valence_top_at": "near k = (0.13, 0.02, 0.37)", "conduction_bottom_at": "near k = (0.13, 0.02, 0.37)", "least_direct_gap_eV": 4.4, "band_gap_with_spin_orbit_eV": 4.4, "least_direct_gap_with_spin_orbit_eV": 4.4}, "ground_state": {"method": "r²SCAN+rVV10", "program": "dft", "energy_above_hull_meV_per_atom": 56, "band_gap_eV": 3.25, "band_gap_with_spin_orbit_eV": 3.24, "magnetic_order": "none"}, "notes_on_the_results": {"notes": ["The valence bands are as high at the zone-boundary point k = (1, 0, 0), to within 0.01 eV.", "The conduction bands are as low at the zone-boundary point k = (0, 0, 0.5), to within 0.01 eV."], "on_the_method": {"known_error": "In our tests on ten ionic halides to which it gave 4 to 6 eV, HSE06 was 1.1 to 2.6 eV narrower than the measured band gap."}}, "run_times": {"this_property": ["HSE06 single point with band energies, 2 runs (11 atoms): 13 s (18 k-points, bands at 5 k-points) and 16 s (12 k-points, bands at 2 k-points) on 16 vCPUs.", "HSE06+SOC single point with band energies (11 atoms, 12 k-points, bands at 2 k-points): 67 s on 16 vCPUs (Intel Xeon).", "Together these used 26 vCPU-minutes."]}}